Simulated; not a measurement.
{"formula": "OsBr4", "space_group": "Pbca", "property": "magnetic ground state among collinear orders", "method": {"name": "r²SCAN+rVV10", "program": "dft", "known_error": "On insulators without a U in our tests, it told rightly whether a magnet has a net moment or is an antiferromagnet in 124 of 135, missed measured ordered moments by 0.4 μB on average, and gave an order to 9 of 22 that really have none. Its competing phases and elements may have used any of our builds. Put on one zero, their energies agreed within 0.13 meV per atom in nine of ten, but about one magnetic run in fifty ended in another state."}, "notes": ["The moments are spins alone, and a site's is that within a sphere whose radius is about 0.4 of its atom's shortest bond. That holds only a third to three quarters of a 4d or 5d ion's spin.", "A label such as Br1 counts that element's sites, in the structure's order.", "The values with spin–orbit coupling rest on a further run, with no atom moved and the spins started along c. All the others leave it out.", "A real form can lie above another if it is made at high pressure or temperature. DFT can also misrank two forms, as r²SCAN puts rutile above anatase, and hcp Co above bcc.", "The ground state's band edges weren't searched for again with spin–orbit coupling, so its gap with that may be too wide. The ground state's two gaps alone don't show whether spin–orbit coupling has inverted the bands.", "Without a U, the gap in r²SCAN+rVV10 of a compound with moments on an open d shell can be several times too narrow.", "The magnetic orders were compared without spin–orbit coupling, which is strong on Os, and can change which is lowest."], "caution": "Some of these results are doubtful; see the notes after them.", "structure": {"cell": {"a": 6.308, "b": 12.013, "c": 14.589}, "sites": [["Os", "8c", 0.0887, 0.1318, 0.1819], ["Br", "8c", 0.0583, 0.7539, 0.4294], ["Br", "8c", 0.0749, 0.7447, 0.1889], ["Br", "8c", 0.2364, 0.5146, 0.3096], ["Br", "8c", 0.2457, 0.0075, 0.0693]], "relaxed_in": "r²SCAN+rVV10", "starting_structure": "a calculated one from the Materials Project"}, "values": {"magnetic_order": "antiferromagnetic", "kind_of_order_is_decided_in_this_method": true, "net_moment_μB_per_formula_unit": 0.0, "site_moments_μB": {"Os": [1.07, -1.07], "Br1": [0.16, -0.16], "Br2": [0.04, -0.04], "Br3": [0.05, -0.05], "Br4": [0.1, -0.1]}, "with_spin_orbit": {"sizes_of_spin_moments_μB": {"Os": 0.96, "Br": {"from": 0.03, "to": 0.14}}}, "without_it_on_the_same_k_points": {"sizes_of_spin_moments_μB": {"Os": 1.07, "Br": {"from": 0.04, "to": 0.16}}}, "list_of_orders": [{"order": "the ground state's order (spins opposed in none of the Os–Os pairs at 3.72 Å, none at 6.30 Å and all at 6.35 Å)", "energy_meV_per_magnetic_atom": -7.8}, {"order": "spins opposed in none of the Os–Os pairs at 3.72 Å, 1/3 at 6.30 Å and all at 6.35 Å", "energy_meV_per_magnetic_atom": -7.1}, {"order": "spins opposed in 1/4 of the Os–Os pairs at 3.72 Å, 1/12 at 6.30 Å and 3/4 at 6.35 Å", "energy_meV_per_magnetic_atom": -4.0}, {"order": "spins opposed in 1/4 of the Os–Os pairs at 3.72 Å, 1/4 at 6.30 Å and 3/4 at 6.35 Å", "energy_meV_per_magnetic_atom": -3.6}, {"order": "parallel spins", "energy_meV_per_magnetic_atom": 0}, {"order": "spins opposed in all of the Os–Os pairs at 3.72 Å, none at 6.30 Å and all at 6.35 Å", "energy_meV_per_magnetic_atom": 0.6}]}, "ground_state": {"method": "r²SCAN+rVV10", "program": "dft", "energy_above_hull_meV_per_atom": 32}, "notes_on_the_results": {"notes": ["By their coarse meshes of k-points, the list's energies can be several meV off.", "The crystal lies 32 meV per atom above another structure of this formula, one built by analogy with a form of OsCl₄, in space group Cmmm.", "Spins are parallel out to 6.31 Å, and opposed in all of the Os–Os pairs at 6.34 Å and in all at 6.42 Å. The spins form (010) layers 2.8 to 3.2 Å apart, two up and two down.", "This is the lowest state found from 31 collinear starts. The list's distances and energies, per Os, are from rougher runs with fewer k-points, on the structure relaxed from parallel spins. With the two compared states relaxed and with the full k-points, this state lies 9.0 meV per Os below parallel spins. The list leaves out further states, from −3.3 up.", "By the formula's charges, its Os has four 5d electrons, and in an octahedron spin–orbit coupling usually leaves such an ion with no moment (J = 0). So the real crystal may well have no moments on Os, and no order of them. In our tests K₂OsBr₆ and Ba₂YIrO₆ kept their moments even with the coupling, though both are really non-magnetic (Warzanowski et al., doi:10.1103/PhysRevB.108.125120, 2023; and Hammerath et al., arXiv:1707.06027, 2017)."]}}